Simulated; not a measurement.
{"material": "amorphous Si₂N₂O", "defect": "N vacancy", "method": "These results are calculated by density functional theory, in the hybrid HSE06 unless a key names another functional. The film is modelled by 6 periodic cells, with no surface, which were chosen from 32 for a low energy, a wide gap and few dangling bonds. First the learned potential PET-MAD-S 1.6 quenched 1 from the melt at about 60 K/ps, with springs to keep hot anions from pairing; learned NEP potentials quenched 5 from the melt at about 4 K/ps and a chosen density, with springs against gas molecules, and the learned PET-MAD-S 1.6 annealed those. r²SCAN then aged each by keeping whichever of over 100 local disturbances lowered it, and r²SCAN+rVV10 relaxed it to zero stress. Plain r²SCAN then relaxed its atoms once more. Each site is a random N atom of a cell. The film only relaxes about the defect, and isn't melted or annealed with it. The search can move the defect by a bond or more, and to another place at each charge. Our plane-wave PAW DFT code relaxed each charge at fixed volume and spin, first in r²SCAN (500 eV) from distorted starts and from the neighbouring charges' structures, and then in HSE06 (450 eV) from the best of those, at the k-point (¼, ¼, ¼), with Γ too for the band edges. Spin–orbit coupling and zero-point motion are left out. Charged cells have Kumagai and Oba's correction, and vertical levels that of Gake et al., both in our own code, with the film's dielectric constants from perturbation theory in r²SCAN, at Γ in one to three of its cells.", "known_error": "In our tests, mostly on vacancies, H and main-group guests in oxides and nitrides, a site's thermodynamic level in HSE06 moved by 0.05 eV in VASP at the same structures (root mean square), by 0.2 in a cell four times as large, and by 0.2 with 60% more starts, which moved a mean of six sites by 0.1. Most hardly moved, and a few by 1 eV or more. Those starts moved HSE06's vertical levels by 0.4 eV, and formation energies in both HSE06 and r²SCAN by 0.2, apart from two sites in Si₃N₄. Where we compared them, HSE06's gaps of such cells lay from about 1.5 eV under measured ones (SiO₂ and AlN) to about 1 over (Nb₂O₅), so whether a level near an edge is in a real film's gap isn't settled.", "check_against_measurements": "We found no measured level of an identified defect in an amorphous nitride. In HSE06, eleven vertical levels in amorphous oxides were 0.9 eV from measured absorption, photoemission and detrapping energies (root mean square), which misses our bar of 0.6, though an absorption also has the attraction that these leave out. The error in a change was 1.2 eV, against 2.1 for predicting none. HSE06's thermodynamic levels in two silicate glasses failed against redox potentials in melts: under 80% of pairs were in order, and changes were worse than predicting none. A melt compensates each charge and these cells don't, and the errors follow the defect's charge, by about 1 eV for each unit.", "warnings": ["Some of these results are doubtful; see the notes after them."], "definitions": "A level is the Fermi level at which two relaxed charges are equal in energy, whatever barrier lies between them. A vertical level keeps the atoms of its first charge, and has no attraction between electron and hole. Each method's edges are its own highest filled and lowest empty levels of the same cell with nothing added. They can be tail states, and they and the film's own traps can lie on the miscoordinated atoms that a fast quench leaves. U is the level at which a charge gains an electron less that at which it loses one. It is given only at sites where every carrier is on or beside the defect, so its mean needn't be the difference of the mean levels. A carrier counts as spread if under about half of it lies in a sphere of 15 atoms' volume. So small a cell can't hold a shallow, hydrogen-like state. A state with no unpaired electron is spin-restricted. Each method has its own state of each charge, which is the lowest that it found, except that one with a spread carrier has to be 0.7 eV lower to count, and one with a carrier trapped elsewhere 0.5 eV. Charges that weren't tried can be lower, as the film itself can trap further carriers. A bond is any contact within 0.45 Å of the covalent radii's sum that no third atom bridges at over 80°. Formation energies have the Fermi level at the method's own valence edge, and exchange atoms with N₂ molecules. They leave out what the glass itself gained, where undoing the defect shows a gain. That as first relaxed is of the vacancy where it was made, with no search. An atom's spin or share is that in its Voronoi cell.", "charges_tried": ["+2", "+1", "0", "−1"], "charges_left_out_as_too_large_for_the_cell": ["+3"], "site": "6 of 12", "place_angstrom": [10.57, 3.55, 3.62], "bonds_of_the_N_that_was_there_in_r2scan": "Si at 1.72, Si at 1.74, Si at 1.75 Å", "the_host_cells_atoms_by_number_of_bonds_in_r2scan": {"N": {"3": 44}, "O": {"2": 20, "3": 2}, "Si": {"4": 42, "5": 2}}, "structure_before_relaxing_made_from_the_r2scan_host": {"lattice_angstrom": [[10.602, 0.083, -0.054], [0.084, 11.062, -0.032], [-0.054, -0.032, 10.816]], "positions_angstrom": {"N1": [1.18, 4.73, 6.43], "N2": [1.58, 5.72, 3.87], "N3": [7.95, 3.45, 2.6], "N4": [6.39, 2.63, 0.89], "N5": [0.71, 10.54, 4.69], "N6": [7.68, 6.04, 6.36], "N7": [5.09, 1.87, 3.32], "N8": [0.5, 0.35, 10.41], "N9": [1.75, 10.67, 7.6], "N10": [3.73, 3.99, 5.15], "N11": [10.17, 7.51, 6.52], "N12": [0.47, 1.92, 6.33], "N13": [1.13, 6.64, 10.46], "N14": [5.77, 1.3, 9.47], "N15": [9.42, 2.08, 1.14], "N16": [5.32, 9.5, 9.59], "N17": [10.58, 5.58, 1.64], "N18": [3.13, 9.51, 5.32], "N19": [6.38, 7.42, 2.72], "N20": [7.07, 0.59, 7.64], "N21": [2.62, 10.17, 10.61], "N22": [6.09, 7.38, 8.45], "N23": [8.04, 8.15, 4.47], "N24": [5.72, 9.97, 3.44], "N25": [0.22, 8.9, 9.09], "N26": [7.38, 8.5, 0.16], "N27": [8.34, 10.9, 10.56], "N28": [8.08, 9.09, 7.98], "N29": [3.73, 8.57, 7.42], "N30": [8.54, 4.3, 10.58], "N31": [3.04, 10.73, 2.77], "N32": [9.77, 10.49, 6.89], "N33": [2.86, 6.34, 1.61], "N34": [1.71, 4.02, 0.22], "N35": [4.87, 0.29, 1.04], "N36": [4.46, 8.61, 1.33], "N37": [9.27, 6.07, 4.09], "N38": [8.59, 10.11, 2.65], "N39": [3.58, 7.42, 9.87], "N40": [3.68, 2.65, 10.72], "N41": [8.71, 1.93, 9.42], "N42": [9.44, 1.37, 3.97], "N43": [8.12, 6.32, 1.61], "O44": [0.46, 10.69, 2.09], "O45": [4.87, 2.58, 7.28], "O46": [5.35, 7.4, 5.78], "O47": [2.03, 2.79, 8.4], "O48": [5.41, 4.29, 3.02], "O49": [7.57, 10.56, 5.29], "O50": [3.0, 5.02, 9.05], "O51": [4.33, 0.14, 7.2], "O52": [5.16, 5.25, 7.16], "O53": [7.67, 3.92, 7.96], "O54": [6.46, 3.69, 5.6], "O55": [5.51, 6.3, 0.45], "O56": [1.63, 7.01, 8.02], "O57": [2.65, 6.65, 5.86], "O58": [9.03, 3.58, 5.77], "O59": [1.61, 8.43, 3.27], "O60": [1.81, 1.58, 1.53], "O61": [2.93, 3.52, 2.62], "O62": [3.9, 7.56, 3.81], "O63": [10.26, 3.92, 8.35], "O64": [10.0, 8.79, 0.72], "O65": [9.3, 6.73, 10.06], "Si66": [0.99, 6.46, 6.71], "Si67": [0.83, 3.27, 7.41], "Si68": [1.46, 5.56, 0.87], "Si69": [4.6, 0.22, 2.77], "Si70": [0.49, 0.11, 6.39], "Si71": [4.19, 3.35, 3.59], "Si72": [10.58, 5.25, 3.33], "Si73": [7.97, 6.9, 3.22], "Si74": [5.02, 3.87, 6.34], "Si75": [5.09, 8.48, 2.91], "Si76": [1.33, 10.3, 9.33], "Si77": [4.08, 7.1, 0.64], "Si78": [2.56, 2.9, 1.18], "Si79": [10.09, 2.6, 5.0], "Si80": [8.82, 3.58, 9.04], "Si81": [7.42, 0.81, 9.34], "Si82": [8.55, 9.61, 0.88], "Si83": [2.66, 3.58, 9.68], "Si84": [7.76, 4.31, 6.38], "Si85": [2.15, 9.88, 3.95], "Si86": [10.47, 7.86, 10.28], "Si87": [4.6, 8.18, 8.77], "Si88": [8.03, 3.11, 0.84], "Si89": [3.24, 10.12, 6.94], "Si90": [9.8, 8.94, 7.67], "Si91": [5.43, 1.14, 7.81], "Si92": [4.38, 9.95, 0.17], "Si93": [2.38, 5.04, 5.22], "Si94": [8.05, 10.49, 6.83], "Si95": [1.72, 11.09, 1.07], "Si96": [9.41, 2.57, 2.75], "Si97": [3.81, 7.97, 5.78], "Si98": [6.9, 8.67, 9.28], "Si99": [6.31, 2.99, 2.57], "Si100": [2.34, 6.48, 9.31], "Si101": [8.84, 7.02, 5.48], "Si102": [10.1, 10.91, 3.35], "Si103": [6.14, 6.57, 6.96], "Si104": [2.43, 7.05, 3.11], "Si105": [5.16, 1.74, 0.12], "Si106": [7.42, 9.69, 3.92], "Si107": [9.22, 5.72, 0.52], "Si108": [6.75, 7.16, 1.07], "Si109": [9.57, 1.02, 10.62]}}, "gap_in_hse06_ev": 4.62, "gap_in_r2scan_ev": 3.67, "levels": [{"charges": "+2/+1", "above_valence_edge_in_hse06_ev": 1.09, "below_conduction_edge_in_hse06_ev": 3.53, "above_valence_edge_in_r2scan_ev": 0.49, "notes_on_hse06": ["Here a carrier lies mainly on the film's atoms beyond the defect's first neighbours at charge +2, in a trap that the film has anyway or that the defect made, or the defect has moved."]}, {"charges": "+1/0", "above_valence_edge_in_hse06_ev": 2.12, "below_conduction_edge_in_hse06_ev": 2.5, "above_valence_edge_in_r2scan_ev": 1.42}, {"charges": "0/−1", "above_valence_edge_in_hse06_ev": 1.58, "below_conduction_edge_in_hse06_ev": 3.04, "above_valence_edge_in_r2scan_ev": 1.04}, {"charges": "+1/−1", "above_valence_edge_in_hse06_ev": 1.85, "below_conduction_edge_in_hse06_ev": 2.77, "above_valence_edge_in_r2scan_ev": 1.23}], "vertical_levels": [{"from_charge": "+1", "to_charge": "0", "above_valence_edge_in_hse06_ev": 3.87, "below_conduction_edge_in_hse06_ev": 0.75}, {"from_charge": "0", "to_charge": "+1", "above_valence_edge_in_hse06_ev": 0.81, "below_conduction_edge_in_hse06_ev": 3.81}, {"from_charge": "0", "to_charge": "−1", "above_valence_edge_in_hse06_ev": 4.04, "below_conduction_edge_in_hse06_ev": 0.58}, {"from_charge": "−1", "to_charge": "0", "above_valence_edge_in_hse06_ev": 0.32, "below_conduction_edge_in_hse06_ev": 4.3}], "u_by_charge_in_hse06_ev": {"0": -0.54}, "neutral_formation_energy_as_first_relaxed_in_hse06_ev": 4.67, "neutral_formation_energy_as_first_relaxed_in_r2scan_ev": 4.74, "states_in_hse06": [{"charge": "+2", "unpaired_electrons": 1, "carriers": "some trapped elsewhere in the film", "lowest_of_the_charges_tried_at_fermi_levels": "below 1.09 eV", "formation_energy_in_hse06_ev": 1.06, "formation_energy_in_r2scan_ev": 2.43, "correction_included_in_hse06_ev": 0.52, "N_atoms_that_moved_over_1.2_angstrom_and_may_have_moved_the_defect": 1, "shortest_new_or_shortened_unbridged_contacts_between_the_films_cations": ["Si68–Si72 at 2.40 Å"], "atoms_with_most_spin": [{"atom": "N31", "spin": 0.81, "from_where_the_vacancy_was_made_angstrom": 4.9, "bonds": "Si at 1.71, Si at 1.72 Å"}], "unpaired_electrons_tried_in_either_method": [1], "starts": {"HSE06": 3, "r²SCAN": 29}, "largest_force_ev_per_angstrom": 0.034, "relaxed_positions_of_atoms_that_moved_over_0.15_angstrom": {"N2": [1.72, 5.79, 4.02], "N3": [8.0, 3.57, 2.49], "N7": [5.29, 1.9, 3.35], "N8": [0.41, 0.43, 10.27], "N13": [0.61, 6.37, 10.76], "N16": [5.18, 9.43, 9.66], "N17": [10.66, 3.58, 3.54], "N19": [6.54, 7.34, 2.64], "N23": [8.19, 8.17, 4.35], "N24": [5.86, 9.9, 3.41], "N29": [3.58, 8.54, 7.56], "N30": [8.59, 4.39, 10.42], "N31": [3.33, 10.89, 3.38], "N34": [1.55, 3.88, 0.51], "N37": [9.43, 6.11, 3.97], "N39": [3.32, 7.37, 9.99], "N40": [3.61, 2.63, 10.86], "N43": [8.44, 6.46, 1.38], "O47": [1.95, 2.74, 8.53], "O50": [2.85, 4.95, 9.37], "O56": [1.29, 6.69, 8.29], "O57": [2.68, 6.59, 6.1], "O59": [1.76, 8.47, 3.25], "O60": [2.0, 1.33, 1.66], "O61": [2.94, 3.35, 2.81], "O65": [9.11, 7.03, 9.63], "Si68": [1.32, 5.42, 1.26], "Si69": [4.83, 0.25, 2.88], "Si72": [10.8, 5.27, 3.32], "Si73": [8.19, 6.95, 3.06], "Si75": [5.21, 8.38, 2.92], "Si78": [2.55, 2.78, 1.37], "Si83": [2.5, 3.48, 9.89], "Si86": [10.34, 7.99, 10.23], "Si87": [4.45, 8.09, 8.9], "Si95": [1.49, 11.15, 0.82], "Si97": [3.79, 7.93, 5.97], "Si100": [2.06, 6.33, 9.6], "Si107": [9.24, 5.93, -0.01]}}, {"charge": "+1", "unpaired_electrons": 0, "carriers": "on or beside the defect", "lowest_of_the_charges_tried_at_fermi_levels": "above 1.09 eV and below 1.85 eV", "formation_energy_in_hse06_ev": 2.15, "formation_energy_in_r2scan_ev": 2.92, "correction_included_in_hse06_ev": 0.14, "N_atoms_that_moved_over_1.2_angstrom_and_may_have_moved_the_defect": 1, "shortest_new_or_shortened_unbridged_contacts_between_the_films_cations": ["Si68–Si72 at 2.47 Å"], "unpaired_electrons_tried_in_either_method": [0, 2], "starts": {"HSE06": 1, "r²SCAN": 36}, "largest_force_ev_per_angstrom": 0.03, "relaxed_positions_of_atoms_that_moved_over_0.15_angstrom": {"N2": [1.7, 5.76, 3.98], "N13": [0.89, 6.55, 10.67], "N17": [10.62, 3.6, 3.51], "N30": [8.44, 4.32, 10.4], "N34": [1.57, 3.99, 0.42], "N37": [9.41, 6.14, 3.95], "N40": [3.58, 2.63, 10.84], "N43": [8.28, 6.42, 1.44], "O50": [2.92, 4.99, 9.27], "O53": [7.67, 3.9, 7.81], "O56": [1.45, 6.83, 8.2], "O57": [2.69, 6.63, 6.01], "O58": [9.09, 3.65, 5.65], "O61": [2.9, 3.44, 2.76], "O65": [9.17, 6.91, 9.68], "Si68": [1.34, 5.53, 1.16], "Si72": [10.78, 5.3, 3.26], "Si73": [8.12, 6.96, 3.11], "Si78": [2.49, 2.86, 1.32], "Si80": [8.79, 3.52, 8.88], "Si83": [2.52, 3.54, 9.84], "Si100": [2.19, 6.41, 9.52], "Si107": [8.85, 5.89, 0.0]}}, {"charge": "0", "unpaired_electrons": 1, "carriers": "on or beside the defect", "formation_energy_in_hse06_ev": 4.27, "formation_energy_in_r2scan_ev": 4.34, "N_atoms_that_moved_over_1.2_angstrom_and_may_have_moved_the_defect": 1, "shortest_new_or_shortened_unbridged_contacts_between_the_films_cations": ["Si68–Si72 at 2.46 Å"], "atoms_with_most_spin": [{"atom": "Si107", "spin": 0.48, "from_where_the_vacancy_was_made_angstrom": 4.3, "bonds": "O at 1.66, N at 1.69, N at 1.70 Å"}, {"atom": "Si68", "spin": 0.11, "from_where_the_vacancy_was_made_angstrom": 3.5, "bonds": "N at 1.72, N at 1.73, N at 1.86, Si at 2.46 Å"}], "other_minima": [{"uncorrected_energy_over_this_in_hse06_ev": 0.39, "unpaired_electrons": 1}], "unpaired_electrons_tried_in_either_method": [1], "starts": {"HSE06": 2, "r²SCAN": 35}, "largest_force_ev_per_angstrom": 0.025, "relaxed_positions_of_atoms_that_moved_over_0.15_angstrom": {"N2": [1.71, 5.77, 4.0], "N13": [1.03, 6.68, 10.68], "N17": [10.63, 3.6, 3.49], "N30": [8.34, 4.32, 10.4], "N31": [3.15, 10.76, 2.93], "N34": [1.57, 4.01, 0.41], "N37": [9.43, 6.13, 3.98], "N43": [8.29, 6.37, 1.48], "O50": [2.92, 5.01, 9.26], "O53": [7.65, 3.88, 7.8], "O56": [1.5, 6.87, 8.19], "O57": [2.72, 6.62, 6.03], "O58": [9.1, 3.64, 5.63], "O61": [2.89, 3.41, 2.77], "O65": [9.22, 6.83, 9.8], "Si68": [1.26, 5.56, 1.13], "Si72": [10.81, 5.31, 3.27], "Si73": [8.13, 6.94, 3.11], "Si78": [2.48, 2.88, 1.31], "Si80": [8.74, 3.54, 8.92], "Si83": [2.51, 3.57, 9.84], "Si95": [1.6, 11.13, 0.94], "Si100": [2.24, 6.46, 9.52], "Si107": [9.19, 5.73, 0.2]}}, {"charge": "−1", "unpaired_electrons": 0, "carriers": "on or beside the defect", "lowest_of_the_charges_tried_at_fermi_levels": "above 1.85 eV", "formation_energy_in_hse06_ev": 5.86, "formation_energy_in_r2scan_ev": 5.39, "correction_included_in_hse06_ev": 0.27, "shortest_new_or_shortened_unbridged_contacts_between_the_films_cations": ["Si79–Si93 at 2.46 Å", "Si72–Si96 at 2.47 Å"], "unpaired_electrons_tried_in_either_method": [0], "starts": {"HSE06": 1, "r²SCAN": 31}, "largest_force_ev_per_angstrom": 0.041, "relaxed_positions_of_atoms_that_moved_over_0.15_angstrom": {"N2": [1.39, 5.48, 3.87], "N10": [3.61, 3.76, 5.15], "N12": [0.42, 1.9, 6.55], "N17": [10.49, 5.67, 1.54], "N33": [2.76, 6.41, 1.75], "N38": [8.63, 10.26, 2.68], "N42": [9.86, 1.68, 3.84], "O53": [7.78, 3.86, 7.8], "O57": [2.44, 6.95, 5.56], "O58": [9.16, 3.68, 5.55], "O59": [1.57, 8.38, 3.43], "Si66": [1.14, 6.44, 6.54], "Si67": [0.85, 3.28, 7.56], "Si72": [10.39, 5.14, 3.18], "Si79": [10.49, 2.76, 5.05], "Si84": [7.82, 4.3, 6.23], "Si93": [1.84, 4.17, 4.98], "Si96": [9.5, 2.88, 2.7], "Si102": [10.19, 11.07, 3.34], "Si104": [2.36, 6.95, 3.39]}}], "notes_on_the_results": {"warnings": ["In Si₃N₄, in both HSE06 and r²SCAN, a longer search lowered a few sites of defects in place of N by 2 eV or more, as the network rebonded about them, so these formation energies are the least settled."]}}